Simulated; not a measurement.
{"material": "BiAl₀.₇₅Sc₀.₂₅O₃/AgTaO₃ on SrTiO₃(001)", "family": "junctions of perovskite oxides", "design": {"substrate": "SrTiO3", "face": "001", "first": "BiAl0.75Sc0.25O3", "second": "AgTaO3"}, "junction": "BiAl₀.₇₅Sc₀.₂₅O₃/AgTaO₃ on SrTiO₃(001)", "structure": "perovskite", "substrate": "SrTiO₃", "face": "(001)", "method": {"program": "dft", "version": "0.2.0 for most permittivities and relaxations of superlattices", "settings": "PAW at 520 eV. Each layer is relaxed in r²SCAN as a strained bulk crystal. Its band edges are those of a dielectric-dependent hybrid, which is PBE0 with its share of exact exchange set once to the inverse of the layer's electronic permittivity in r²SCAN. r²SCAN adds the shifts from a finer k-mesh and from spin–orbit coupling. The potentials at the atoms of an r²SCAN superlattice line up the two layers, whose middles are held while the interfaces relax, and the barriers are the mean of its two interfaces'."}, "check_against_measurements": {"summary": "The barrier for holes was compared with five measured junctions (Schafranek et al., 2011; Treske et al., 2015; Baniecki et al., 2017; Kim et al., 2019; Hoffmann et al., 2026), which are too few for a verdict. Two of the five are photoemission values that their authors think 0.3 and 0.4 eV too small, and two more junctions were left out since laboratories disagree. Its mean error was 0.58 eV in a value, more than the measured values' mean size of 0.34 eV, and 0.43 eV in a change between two junctions, which beats predicting no change (0.73 eV) only through one of the five. Two barriers calculated as 1.1 eV were measured as 0.16 and 0.30 eV, and one calculated as −0.54 eV as 0.15 eV. HSE06, which hadn't been chosen beforehand, did better on the same five, with 0.37 eV in a value and 0.16 eV in a change. The barrier for electrons did worse than predicting no change, with a mean error of 1.2 eV on six junctions, whose values were derived from valence offsets and gaps, or from tunnelling fits that their authors call underestimates (Kim et al., 2017 and 2019; Cho et al., 2021). Alloys and the gaps are unchecked.", "properties": {"barrier for holes": {"bar": "missed, with too few cases, an error in a change of 0.43 eV, against a bar of 0.35 and 0.73 for predicting no change, and an error in a value of 0.58 eV, against a bar of 0.17", "least_change_taken_as_resolved": "0.75 eV"}}, "failed": {"barrier for electrons": "an error in a change of 0.83 eV, against a bar of 0.13 and 0.27 for predicting no change"}}, "warnings": "An alloy is one small ordered cell, the interfaces are undoped, and the atoms don't vibrate. Whether a layer could be grown, or would relax its strain, separate or take another structure, is untested. Each bulk layer keeps a centre of inversion, so a ferroelectric is calculated unpolarised. The superlattice's free planes can polarise. In five junctions with a titanate, barring their moves in the plane changed the r²SCAN line-up by up to 0.05 eV. Relaxed in the DFT code's r²SCAN, eleven alloys' lattice constants lay from 0.1% below to 0.8% above the interpolated ones, so an alloy's strains can be out by that much. Two B cations in equal amounts are in rock-salt order, whose gap may be far from a random alloy's. The layers share an AO plane at one interface and a BO₂ plane at the other, and the barriers are the mean of the two. Those planes leave no charge even where the cations' valences differ, so any electron gas is left out.", "definitions": "The barrier for electrons is the second layer's conduction edge less the first's, and that for holes is the first's valence edge less the second's. Of the four methods, the last is the result, and the only one that the check against measurements speaks of. The substrate only sets the lattice in the plane. Strain is positive under tension, against a lattice that in an alloy is interpolated linearly between calculated ones.", "barriers_from_the_first_layer_into_the_second_eV": {"r²SCAN": {"electrons": -0.482, "holes": 0.097}, "HSE06": {"electrons": -0.257, "holes": 0.366}, "dielectric-dependent hybrid": {"electrons": -0.27, "holes": 0.281}, "that hybrid with spin–orbit coupling": {"electrons": 0.262, "holes": 0.133}}, "calculated_alignment": "straddling (type I)", "layers": [{"material": "BiAl₀.₇₅Sc₀.₂₅O₃", "is_an_ordered_model_of_an_alloy": true, "strains_along_the_cell_vectors_in_the_plane_percent": [1.6, 1.6], "principal_strains_in_the_plane_percent": [1.6, 1.6], "strain_along_the_growth_percent": -1.06, "mean_bonds_A": {"Al–O": 1.948, "Sc–O": 2.091}, "mean_B_O_B_angles_degrees": {"in the plane": 155.3, "across the plane": 154.2}, "electronic_permittivity_r2scan": 6.08, "share_of_exact_exchange": 0.165, "orbitals_of_the_edges_r2scan": {"valence": {"O 2s": 0.007, "O 2p": 0.843, "Bi 6s": 0.127, "Bi 6p": 0.011}, "conduction": {"O 2s": 0.127, "O 2p": 0.156, "Sc 3d": 0.032, "Bi 6p": 0.675}}, "gap_eV": {"r²SCAN": 2.689, "HSE06": 3.3, "dielectric-dependent hybrid": 3.399, "that hybrid with spin–orbit coupling": 2.89}, "structure_before_relaxing_A": {"symbols": ["O", "O", "O", "O", "O", "O", "O", "O", "O", "O", "O", "O", "Al", "Al", "Al", "Sc", "Bi", "Bi", "Bi", "Bi"], "cell": [[5.524, 0.0, 0.0], [0.0, 5.524, 0.0], [0.0, 0.0, 7.61512]], "positions": [[1.2429, 1.5191, -0.190405], [4.0049, 1.2429, 0.190405], [1.5191, 4.2811, -0.190405], [4.2811, 4.0049, 0.190405], [0.276161, 0.0, 1.90378], [2.485839, 2.762, 1.90378], [1.2429, 1.5191, 3.997965], [4.0049, 1.2429, 3.617155], [1.5191, 4.2811, 3.997965], [4.2811, 4.0049, 3.617155], [-0.276161, 0.0, 5.71134], [3.038161, 2.762, 5.71134], [0.0, 0.0, 0.0], [2.762, 2.762, 0.0], [0.0, 0.0, 3.80756], [2.762, 2.762, 3.80756], [2.762, 0.0, 1.90378], [0.0, 2.762, 1.90378], [2.762, 0.0, 5.71134], [0.0, 2.762, 5.71134]]}, "structure_after_relaxing_A": {"symbols": ["O", "O", "O", "O", "O", "O", "O", "O", "O", "O", "O", "O", "Al", "Al", "Al", "Sc", "Bi", "Bi", "Bi", "Bi"], "cell": [[5.524, 0.0, 0.0], [0.0, 5.524, 0.0], [0.025897, -0.000996, 7.606394]], "positions": [[1.264294, 1.500495, 7.280048], [3.967387, 1.197908, 0.307893], [1.58251, 4.325096, 7.298501], [4.285603, 4.022509, 0.326346], [0.421369, 0.134042, 1.866537], [2.339793, 2.831557, 1.791315], [1.04414, 1.587895, 4.043979], [4.000267, 1.08059, 3.455588], [1.54963, 4.442414, 4.150806], [4.505757, 3.935109, 3.562416], [5.128528, -0.135038, 5.739857], [3.210104, 2.691447, 5.815079], [-0.0, -0.0, 0.0], [2.762, 2.762, -0.0], [0.012948, -0.000498, 3.803197], [2.774948, 2.761502, 3.803197], [2.875348, -0.177652, 1.810418], [0.032385, 2.456951, 1.920609], [2.674549, 0.176656, 5.795976], [-0.006488, 3.066053, 5.685785]]}}, {"material": "AgTaO₃", "is_an_ordered_model_of_an_alloy": false, "strains_along_the_cell_vectors_in_the_plane_percent": [-0.54, -0.54], "principal_strains_in_the_plane_percent": [-0.54, -0.54], "strain_along_the_growth_percent": 0.44, "mean_bonds_A": {"Ta–O": 1.987}, "mean_B_O_B_angles_degrees": {"in the plane": 159.7, "across the plane": 163.9}, "electronic_permittivity_r2scan": 5.94, "share_of_exact_exchange": 0.168, "orbitals_of_the_edges_r2scan": {"valence": {"O 2p": 0.431, "Ag 4d": 0.563}, "conduction": {"Ta 5d": 1.0}}, "gap_eV": {"r²SCAN": 2.304, "HSE06": 3.408, "dielectric-dependent hybrid": 3.41, "that hybrid with spin–orbit coupling": 3.285}, "structure_before_relaxing_A": {"symbols": ["O", "O", "O", "O", "O", "O", "O", "O", "O", "O", "O", "O", "Ta", "Ta", "Ta", "Ta", "Ag", "Ag", "Ag", "Ag"], "cell": [[5.524, 0.0, 0.0], [0.0, 5.524, 0.0], [0.0, 0.0, 7.879565]], "positions": [[1.2429, 1.5191, -0.197003], [4.0049, 1.2429, 0.197003], [1.5191, 4.2811, -0.197003], [4.2811, 4.0049, 0.197003], [0.276181, 0.0, 1.969891], [2.485819, 2.762, 1.969891], [1.5191, 1.2429, 4.136785], [4.2811, 1.5191, 3.74278], [1.2429, 4.0049, 4.136785], [4.0049, 4.2811, 3.74278], [-0.276181, 0.0, 5.909673], [3.038181, 2.762, 5.909673], [0.0, 0.0, 0.0], [2.762, 2.762, 0.0], [0.0, 0.0, 3.939782], [2.762, 2.762, 3.939782], [2.762, 0.0, 1.969891], [0.0, 2.762, 1.969891], [2.762, 0.0, 5.909673], [0.0, 2.762, 5.909673]]}, "structure_after_relaxing_A": {"symbols": ["O", "O", "O", "O", "O", "O", "O", "O", "O", "O", "O", "O", "Ta", "Ta", "Ta", "Ta", "Ag", "Ag", "Ag", "Ag"], "cell": [[5.524, 0.0, 0.0], [0.0, 5.524, 0.0], [0.0, 0.136939, 7.888269]], "positions": [[1.178247, 1.719462, 7.688302], [3.940247, 1.179477, 0.199967], [1.583753, 4.481462, 7.688302], [4.345753, 3.941477, 0.199967], [0.27963, 0.034235, 1.972067], [2.48237, 2.796235, 1.972067], [1.583753, 1.247947, 4.144102], [4.345753, 1.650993, 3.744168], [1.178247, 4.009947, 4.144102], [3.940247, 4.412993, 3.744168], [5.24437, 0.102704, 5.916202], [3.04163, 2.864704, 5.916202], [0.0, 0.0, 0.0], [2.762, 2.762, 0.0], [0.0, 0.06847, 3.944135], [2.762, 2.83047, 3.944135], [2.748372, 0.034235, 1.972067], [0.013628, 2.796235, 1.972067], [2.775628, 0.102704, 5.916202], [-0.013628, 2.864704, 5.916202]]}}], "superlattice": {"thicknesses_A": {"AgTaO₃": 21.7, "BiAl₀.₇₅Sc₀.₂₅O₃": 24.7}, "atoms_held": [1, 3, 6, 8, 11, 14, 17, 20, 23, 26, 29, 31, 34, 36, 39, 42, 45, 48, 51, 53, 56, 59, 63, 66, 70, 73, 76, 79, 82, 85, 89, 92, 95, 98, 102, 105, 108, 111, 115, 118], "structure_before_relaxing_A": {"symbols": ["O", "O", "O", "O", "O", "O", "O", "O", "O", "O", "O", "O", "O", "O", "O", "O", "O", "O", "O", "O", "O", "O", "O", "O", "O", "O", "O", "O", "O", "O", "O", "O", "O", "Ta", "Ta", "Ta", "Ta", "Ta", "Ta", "Ta", "Ta", "Ta", "Ta", "Ta", "Ag", "Ag", "Ag", "Ag", "Ag", "Ag", "Ag", "Ag", "Ag", "Ag", "Ag", "O", "O", "O", "O", "O", "O", "O", "O", "O", "O", "O", "O", "O", "O", "O", "O", "O", "O", "O", "O", "O", "O", "O", "O", "O", "O", "O", "O", "O", "O", "O", "O", "O", "O", "O", "O", "O", "O", "O", "Al", "Al", "Al", "Al", "Al", "Al", "Al", "Al", "Al", "Al", "Sc", "Sc", "Sc", "Bi", "Bi", "Bi", "Bi", "Bi", "Bi", "Bi", "Bi", "Bi", "Bi", "Bi", "Bi", "Bi"], "cell": [[5.524, 0.0, 0.0], [0.0, 5.524, 0.0], [0.084165, 0.373345, 46.41352]], "positions": [[1.262412, 1.955868, 46.213553], [1.178247, 1.719462, 7.688302], [1.178247, 1.856401, 15.576571], [3.940247, 1.316416, 8.088236], [3.940247, 1.453355, 15.976505], [1.667918, 4.717868, 46.213553], [1.583753, 4.481462, 7.688302], [1.583753, 4.618401, 15.576571], [4.345753, 4.078416, 8.088236], [4.345753, 4.215355, 15.976505], [0.27963, 0.034235, 1.972067], [0.27963, 0.171174, 9.860336], [0.27963, 0.308113, 17.748605], [2.48237, 2.796235, 1.972067], [2.48237, 2.933174, 9.860336], [2.48237, 3.070113, 17.748605], [1.583753, 1.247947, 4.144102], [1.583753, 1.384886, 12.032371], [1.583753, 1.521825, 19.92064], [4.345753, 1.650993, 3.744168], [4.345753, 1.787932, 11.632437], [4.345753, 1.924871, 19.520706], [1.178247, 4.009947, 4.144102], [1.178247, 4.146886, 12.032371], [1.178247, 4.283825, 19.92064], [3.940247, 4.412993, 3.744168], [3.940247, 4.549932, 11.632437], [3.940247, 4.686871, 19.520706], [5.24437, 0.102704, 5.916202], [5.24437, 0.239643, 13.804471], [3.04163, 2.864704, 5.916202], [3.04163, 3.001643, 13.804471], [3.04163, 3.138582, 21.69274], [0.0, -0.0, -0.0], [5.524, 0.136939, 7.888269], [5.524, 0.273878, 15.776538], [2.762, 2.898939, 7.888269], [2.762, 3.035878, 15.776538], [5.524, 0.06847, 3.944135], [5.524, 0.205409, 11.832404], [5.524, 0.342348, 19.720673], [2.762, 2.83047, 3.944135], [2.762, 2.967409, 11.832404], [2.762, 3.104348, 19.720673], [2.748372, 0.034235, 1.972067], [2.748372, 0.171174, 9.860336], [2.748372, 0.308113, 17.748605], [0.013628, 2.796235, 1.972067], [5.537628, 2.933174, 9.860336], [5.537628, 3.070113, 17.748605], [2.775628, 0.102704, 5.916202], [2.775628, 0.239643, 13.804471], [5.510372, 2.864704, 5.916202], [5.510372, 3.001643, 13.804471], [5.510372, 3.138582, 21.69274], [1.244871, 1.877824, 23.267992], [1.270768, 1.876828, 30.874386], [1.296665, 1.875832, 38.48078], [3.973861, 1.574241, 23.902231], [3.999758, 1.573245, 31.508625], [4.025655, 1.572249, 39.115019], [3.967387, 1.197908, 0.307893], [1.563087, 4.702425, 23.286445], [1.588984, 4.701429, 30.892839], [1.614881, 4.700433, 38.499233], [4.292077, 4.398842, 23.920684], [4.317974, 4.397846, 31.527078], [4.343871, 4.39685, 39.133472], [4.285603, 4.022509, 0.326346], [0.427843, 0.510375, 25.460875], [0.45374, 0.509379, 33.067269], [0.479637, 0.508383, 40.673663], [2.346267, 3.20789, 25.385653], [2.372164, 3.206894, 32.992047], [2.398061, 3.205898, 40.598441], [1.050614, 1.964228, 27.638317], [1.076511, 1.963232, 35.244711], [1.102408, 1.962236, 42.851105], [4.006741, 1.456923, 27.049926], [4.032638, 1.455927, 34.65632], [4.058535, 1.454931, 42.262714], [1.556104, 4.818747, 27.745144], [1.582001, 4.817751, 35.351538], [1.607898, 4.816755, 42.957932], [4.512231, 4.311442, 27.156754], [4.538128, 4.310446, 34.763148], [4.564025, 4.30945, 42.369542], [5.109105, 0.242291, 21.727801], [5.135002, 0.241295, 29.334195], [5.160899, 5.764299, 36.940589], [5.186796, 5.763303, 44.546983], [3.216578, 3.06778, 29.409417], [3.242475, 3.066784, 37.015811], [3.268372, 3.065788, 44.622205], [5.530474, 0.376333, 23.594338], [5.556371, 0.375337, 31.200732], [5.582268, 0.374341, 38.807126], [2.768474, 3.138333, 23.594338], [2.794371, 3.137337, 31.200732], [2.820268, 3.136341, 38.807126], [2.762, 2.762, -0.0], [5.543422, 0.375835, 27.397535], [5.569319, 0.374839, 35.003929], [5.595216, 0.373843, 42.610323], [2.781422, 3.137835, 27.397535], [2.807319, 3.136839, 35.003929], [2.833216, 3.135843, 42.610323], [2.881822, 5.722681, 25.404756], [2.907719, 5.721685, 33.01115], [2.933616, 5.720689, 40.617544], [5.562859, 2.833284, 25.514947], [0.064756, 2.832288, 33.121341], [0.090653, 2.831292, 40.727735], [2.655126, 0.553985, 21.78392], [2.681023, 0.552989, 29.390314], [2.70692, 0.551993, 36.996708], [2.732817, 0.550997, 44.603102], [5.523986, 3.442386, 29.280123], [5.549883, 3.44139, 36.886517], [5.57578, 3.440394, 44.492911]]}, "structure_after_relaxing_A": {"symbols": ["O", "O", "O", "O", "O", "O", "O", "O", "O", "O", "O", "O", "O", "O", "O", "O", "O", "O", "O", "O", "O", "O", "O", "O", "O", "O", "O", "O", "O", "O", "O", "O", "O", "Ta", "Ta", "Ta", "Ta", "Ta", "Ta", "Ta", "Ta", "Ta", "Ta", "Ta", "Ag", "Ag", "Ag", "Ag", "Ag", "Ag", "Ag", "Ag", "Ag", "Ag", "Ag", "O", "O", "O", "O", "O", "O", "O", "O", "O", "O", "O", "O", "O", "O", "O", "O", "O", "O", "O", "O", "O", "O", "O", "O", "O", "O", "O", "O", "O", "O", "O", "O", "O", "O", "O", "O", "O", "O", "O", "Al", "Al", "Al", "Al", "Al", "Al", "Al", "Al", "Al", "Al", "Sc", "Sc", "Sc", "Bi", "Bi", "Bi", "Bi", "Bi", "Bi", "Bi", "Bi", "Bi", "Bi", "Bi", "Bi", "Bi"], "cell": [[5.524, 0.0, 0.0], [0.0, 5.524, 0.0], [0.084165, 0.373345, 46.41352]], "positions": [[1.337706, 1.825462, 46.108648], [1.178247, 1.719462, 7.688302], [1.178021, 1.857008, 15.581419], [3.940247, 1.316416, 8.088236], [3.941798, 1.46292, 15.981706], [1.604331, 4.616792, 46.123829], [1.583753, 4.481462, 7.688302], [1.578973, 4.618319, 15.572937], [4.345753, 4.078416, 8.088236], [4.338057, 4.219996, 15.983915], [0.332017, 0.035311, 2.018581], [0.27963, 0.171174, 9.860336], [0.282898, 0.301031, 17.755544], [2.435658, 2.792456, 1.94698], [2.48237, 2.933174, 9.860336], [2.465256, 3.076849, 17.752861], [1.554892, 1.256405, 4.164771], [1.583753, 1.384886, 12.032371], [1.574982, 1.546237, 19.947816], [4.327705, 1.630976, 3.723852], [4.345753, 1.787932, 11.632437], [4.314316, 1.923307, 19.521181], [1.175265, 4.023147, 4.166624], [1.178247, 4.146886, 12.032371], [1.198657, 4.330745, 19.959538], [3.94885, 4.401079, 3.723619], [3.940247, 4.549932, 11.632437], [3.929723, 4.710955, 19.529233], [5.201752, 0.104795, 5.932969], [5.24437, 0.239643, 13.804471], [3.033087, 2.863941, 5.910053], [3.04163, 3.001643, 13.804471], [3.065279, 3.058643, 21.683798], [-0.110752, 0.032621, 0.177505], [5.524, 0.136939, 7.888269], [5.517287, 0.278597, 15.788515], [2.762, 2.898939, 7.888269], [2.754626, 3.043914, 15.767309], [5.511915, 0.056953, 4.022516], [5.524, 0.205409, 11.832404], [5.495011, 0.399813, 19.749082], [2.748013, 2.819325, 3.86624], [2.762, 2.967409, 11.832404], [2.736331, 3.18923, 19.712466], [2.741865, 0.029197, 1.972555], [2.748372, 0.171174, 9.860336], [2.731475, 0.336319, 17.736996], [0.020172, 2.784646, 1.959319], [5.537628, 2.933174, 9.860336], [5.525298, 3.080225, 17.760913], [2.744478, 0.106567, 5.916752], [2.775628, 0.239643, 13.804471], [5.481395, 2.85658, 5.916042], [5.510372, 3.001643, 13.804471], [5.485452, 3.182312, 21.824726], [1.292423, 1.856538, 23.276138], [1.270768, 1.876828, 30.874386], [1.358116, 1.852828, 38.488886], [3.910279, 1.55422, 23.773892], [3.999758, 1.573245, 31.508625], [4.11529, 1.629458, 39.127086], [3.930441, 1.210692, 0.239585], [1.5811, 4.741522, 23.393449], [1.588984, 4.701429, 30.892839], [1.681006, 4.719345, 38.534362], [4.203573, 4.458254, 23.877637], [4.317974, 4.397846, 31.527078], [4.439153, 4.349872, 39.085414], [4.324051, 3.903837, 0.203573], [0.344413, 0.522332, 25.442354], [0.45374, 0.509379, 33.067269], [0.485509, 0.4319, 40.665704], [2.354566, 3.207076, 25.375397], [2.372164, 3.206894, 32.992047], [2.531484, 3.289851, 40.59568], [1.021727, 1.986453, 27.571553], [1.076511, 1.963232, 35.244711], [1.236965, 1.806165, 42.965229], [3.992257, 1.452926, 27.083669], [4.032638, 1.455927, 34.65632], [4.155167, 1.537758, 42.254534], [1.54447, 4.821995, 27.74364], [1.582001, 4.817751, 35.351538], [1.639229, 4.804196, 42.815144], [4.514056, 4.303786, 27.151068], [4.538128, 4.310446, 34.763148], [4.539926, 4.309994, 42.392929], [5.251395, 0.344812, 21.687981], [5.131058, 0.240588, 29.333493], [5.160899, 5.764299, 36.940589], [5.279471, 5.718582, 44.503135], [3.209313, 3.07695, 29.406922], [3.242475, 3.066784, 37.015811], [3.211209, 3.059468, 44.650348], [5.53979, 0.294488, 23.561209], [5.556371, 0.375337, 31.200732], [5.560355, 0.394286, 38.813629], [2.741649, 3.202429, 23.53726], [2.794371, 3.137337, 31.200732], [2.81808, 3.100027, 38.793324], [2.726662, 2.792266, 0.106001], [5.522311, 0.372751, 27.390176], [5.569319, 0.374839, 35.003929], [5.579632, 0.363786, 42.563568], [2.804647, 3.127341, 27.39014], [2.807319, 3.136839, 35.003929], [2.782715, 3.082791, 42.634691], [2.882514, 5.681635, 25.374754], [2.907719, 5.721685, 33.01115], [2.691865, 5.596889, 40.668619], [5.622558, 2.793109, 25.513502], [0.064756, 2.832288, 33.121341], [-0.180052, 2.898525, 40.676325], [2.700524, 0.639553, 21.986013], [2.700564, 0.537711, 29.387126], [2.70692, 0.551993, 36.996708], [2.538317, 0.560036, 44.558422], [5.5344, 3.445208, 29.26281], [5.549883, 3.44139, 36.886517], [5.420727, 3.430501, 44.535659]]}}, "run_times": ["r²SCAN relaxation of a strained layer in the DFT code, 4 runs (20 atoms): 31 to 76 s each on 16 vCPUs (AMD EPYC, Intel Xeon).", "r²SCAN bands and permittivity of a strained layer in the DFT code, 2 runs (20 atoms): 112 to 121 s each on 16 vCPUs (Intel Xeon).", "r²SCAN, HSE06, dielectric-dependent hybrid and spin–orbit levels of a strained layer in the DFT code, 2 runs (20 atoms): 78 to 160 s each on 16 vCPUs (AMD EPYC).", "r²SCAN relaxation of the superlattice (120 atoms): 333 s on 16 vCPUs (Intel Xeon)."]}